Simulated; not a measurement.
{"formula": "AlSbO3", "space_group": "P2_12_12_1", "property": "refractive index and optical absorption", "method": {"name": "r²SCAN+rVV10 by independent particles, moved to HSE06's gap, without excitons, local fields, phonons or spin–orbit coupling", "program": "dft", "known_error": "In our tests on 54 crystals with direct gaps over 1.2 eV, it missed the refractive index measured below the gap by 3% on average, while Abbe numbers were about a quarter too high, and absorption near the edge was often only half the measured."}, "notes": ["Local fields would lower the index and the absorption most for light polarised perpendicular to its layers. In our tests on four layered semiconductors, that index less the one within the layers was 0.2 to 0.6 too high, so a large birefringence may be half the real one, and a small one many times too small or of the wrong sign. If p, d or f levels of Sb form a band edge, spin–orbit coupling mixes them, which can shrink the spread between polarisations.", "Coordinates of k are in the reciprocal axes of the conventional cell.", "The remaining notes are on the crystal's structure and ground state.", "The gap in r²SCAN+rVV10 is typically 20 to 30% too narrow, by our tests."], "caution": "The crystal's structure or ground state is in some doubt; see the notes after the results.", "structure": {"cell": {"a": 5.025, "b": 5.39, "c": 11.162}, "sites": [["Al", "4a", 0.2439, 0.0819, 0.4885], ["Sb", "4a", 0.2455, 0.4346, 0.191], ["O", "4a", 0.0943, 0.6511, 0.0495], ["O", "4a", 0.1058, 0.9606, 0.8482], ["O", "4a", 0.234, 0.1518, 0.0906]], "relaxed_in": "r²SCAN+rVV10", "starting_structure": "a calculated one from the Materials Project"}, "values": {"refractive_index_at_long_wavelengths": 1.85, "electronic_permittivity": 3.41, "refractive_index_at_589_nm": 1.89, "refractive_index_at_589_nm_by_polarisation": {"along a": 1.89, "along b": 1.93, "along c": 1.84}, "birefringence_at_long_wavelengths": 0.077, "birefringence_at_589_nm": 0.088, "abbe_number": 30, "onset_of_direct_absorption_at_1_per_μm_eV": 5.25, "onset_above_band_gap_eV": 0.06, "onset_of_direct_absorption_at_10_per_μm_eV": 5.35, "direct_absorption_at_589_nm_per_μm": 0, "efficiency_of_an_ideal_solar_cell_0.5_μm_thick_by_direct_absorption_percent": 0.0}, "ground_state": {"method": "r²SCAN+rVV10", "program": "dft", "energy_above_hull_meV_per_atom": 117, "magnetic_order": "none"}, "notes_on_the_results": {"notes": ["Every transition is moved up by 0.83 eV, which makes the least direct gap 5.25 eV, as in HSE06. The band gap in HSE06 is 5.19 eV, and without phonons nothing is absorbed between the two.", "The transition across r²SCAN+rVV10's least direct gap, at the zone-boundary point k = (0.5, 0.5, 0), is allowed: its Kane energy 2|p|²/m is 1.43 eV, as a mean over polarisations (1.5 along a, 2.8 along b and 0.00 along c). Several states lie at each end, and the Kane energy is summed over those at one end.", "Some polarisation reaches 1 per μm at 5.25 eV, and at 5.37 eV all of them do, a spread of 0.12 eV. By axis, it is first reached at 5.25 eV along a, 5.25 eV along b and 5.37 eV along c.", "Up to 12 eV, the mean ε₂, smoothed by 0.1 eV, has peaks of 4.7 at 6.4 eV, 3.9 at 7.5 eV and 2.5 at 11.1 eV.", "The onsets share the error of HSE06's gap. In our tests on crystals other than halides to which it gave 4 to 6 eV, HSE06 missed 14 measured band gaps by 0.4 eV on average, nearly always too narrow, and 28 edges of absorption by as much, either way.", "The remaining notes are on the crystal's structure and ground state.", "The crystal's relaxation began in space group P2_1 with 20 atoms in the primitive cell, and ended within 0.03 Å of the higher symmetry of space group P2_12_12_1.", "Another structure of this formula, one from Alexandria in space group R-3, lies 116 meV per atom below the crystal."]}, "run_times": {"this_property": ["HSE06 single point with band energies (20 atoms, 16 k-points, bands at 6 k-points): 27 s on 16 vCPUs (AMD EPYC).", "r²SCAN+rVV10 single point with independent-particle optics, 2 runs (20 atoms, 60 k-points): 19 s (1 k-point for the optics, 36 empty bands) and 4.3 min (64 empty bands, k·p interpolation between the k-points) on 16 vCPUs (AMD EPYC).", "Together these used 81 vCPU-minutes."]}}